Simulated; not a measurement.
{"formula": "Rh2MnSb", "space_group": "I4/mmm", "property": "shifts of the vibrations at Γ with pressure", "method": {"name": "harmonic modes at Γ, from force constants by displacements in r²SCAN, in cells with 2% less and more volume, with the shape and atoms relaxed, in the same magnetic order", "program": "The DFT code, with our own scripts for the modes and their slopes", "known_error": "In our only test on a metal, Sb, the slope was nearly twice the measured one, while in 14 insulators without moments, half of 62 measured slopes, all under 10 cm⁻¹ per GPa, were met within 0.4."}, "notes": ["A Grüneisen parameter is −d ln ν/d ln V, and a slope is that times the frequency over the bulk modulus, both at zero pressure and 0 K.", "In our tests, two codes' Grüneisen parameters differed by up to 0.15 for lines above 170 cm⁻¹, and mostly by up to 0.4 for those from 90 to 150, and none under 90 was compared. For a line near 90 cm⁻¹ that pressure softens fast, they were −5.9 and −4.4.", "In our tests on 20 non-magnetic metals in r²SCAN, 1.5 times the k-points along each axis changed the highest line's Grüneisen parameter by 3% or less in 18, and by 10 and 14% in the other two.", "The k-points can move a metal's low modes far: in our tests a denser mesh raised one by half in one metal, and made a large imaginary one real in another.", "Wavevectors q are in the reciprocal axes of the conventional cell.", "The values leave out spin–orbit coupling.", "The remaining notes are on the crystal's structure and ground state.", "r²SCAN can give a metal moments that are too large, or that the real one lacks, and can choose the wrong order."], "caution": "Some of these results are doubtful; see the notes after them.", "structure": {"cell": {"a": 4.158, "c": 7.078}, "sites": [["Rh", "4d", 0, 0.5, 0.25], ["Mn", "2a", 0, 0, 0], ["Sb", "2b", 0, 0, 0.5]], "relaxed_in": "r²SCAN", "starting_structure": "a calculated one from the Materials Cloud three-dimensional crystals database, as copied in the data set Massive Atomic Diversity"}, "values": {"highest_mode_slope_cm-1_per_GPa": 2.4, "highest_mode_gruneisen_parameter": 2.04, "least_gruneisen_parameter_of_modes_from_50_cm-1": 2.04, "modes": [{"frequency_cm-1": 86, "symmetry": "B1g", "allowed_in": "Raman", "gruneisen_parameter": 5.0, "slope_cm-1_per_GPa": 2.4, "kinetic_energy_and_motion": "Rh 100%"}, {"frequency_cm-1": 160, "symmetry": "Eu", "allowed_in": "infrared", "gruneisen_parameter": 2.6, "slope_cm-1_per_GPa": 2.2, "kinetic_energy_and_motion": "Sb 52%, Rh 44%; stretches Rh–Sb"}, {"frequency_cm-1": 167, "symmetry": "A2u", "allowed_in": "infrared", "gruneisen_parameter": 2.4, "slope_cm-1_per_GPa": 2.2, "kinetic_energy_and_motion": "Sb 60%, Mn 31%; stretches Rh–Sb"}, {"frequency_cm-1": 185, "symmetry": "Eg", "allowed_in": "Raman", "gruneisen_parameter": 2.66, "slope_cm-1_per_GPa": 2.7, "kinetic_energy_and_motion": "Rh 100%"}, {"frequency_cm-1": 206, "symmetry": "A2u", "allowed_in": "infrared", "gruneisen_parameter": 2.7, "slope_cm-1_per_GPa": 3.0, "kinetic_energy_and_motion": "Mn 55%, Rh 37%"}, {"frequency_cm-1": 214, "symmetry": "Eu", "allowed_in": "infrared", "gruneisen_parameter": 2.04, "slope_cm-1_per_GPa": 2.4, "kinetic_energy_and_motion": "Mn 82%, Sb 16%"}], "bulk_modulus_GPa": 183, "percent_change_of_axes_for_1_percent_of_volume": {"a": 0.37, "c": 0.26}}, "ground_state": {"method": "r²SCAN", "program": "dft", "energy_above_hull_meV_per_atom": 29, "magnetic_order": "ferromagnetic"}, "notes_on_the_results": {"notes": ["If it's really a metal, free electrons largely hide the infrared lines.", "Its harmonic spectrum, by frozen waves, has a mode of 18i cm⁻¹ at q = (1/2, 1/2, 0), so the crystal may distort at 0 K, and all of this is for the undistorted structure. r²SCAN can invent an imaginary mode in a magnetic metal: in our test it gave a stable ferromagnet (hcp Co) a large one, in two programs."]}, "run_times": {"this_property": ["r²SCAN relaxation in a fixed cell, 5 runs (4 atoms, 3,456 k-points, spin-polarised, 1 step): 9 to 12 s each on 16 vCPUs (AMD EPYC), summing to 52 s.", "r²SCAN finite-difference Γ-point phonons with their ground state, 3 runs (4 atoms, 3,456 k-points, spin-polarised): 3.7 to 4.0 min each on 16 vCPUs (AMD EPYC), summing to 12 min.", "Together these used 3.3 vCPU-hours."]}}